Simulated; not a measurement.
{"formula": "HfZr3Si2", "space_group": "Fmm2", "property": "Bader charges", "method": {"name": "r²SCAN, with Bader's analysis of the density", "program": "our DFT code", "known_error": "In our tests on over 100 crystals, our DFT code's and VASP's mean charges of an element differed by 0.01 e in the median, and by about 0.3 e at most, in perchlorates, where our DFT code's match a calculation with all the electrons."}, "notes": ["A Bader charge is not an oxidation state: in a salt it's usually smaller, and in an alloy it also counts how the atoms share the space.", "Our own script averages the atoms' charges, and gives any maximum of the density on a bond between two like atoms of a non-metal or metalloid to those atoms.", "Electrons between the atoms, as in an electride, count as an atom's unless the density has a maximum there.", "The values leave out spin–orbit coupling."], "values": {"mean_charges_e": {"Hf": 0.59, "Zr": 0.91, "Si": -1.66}, "mean_basin_volumes_Å3": {"Hf": 19.6, "Zr": 17.5, "Si": 21.4}}, "structure": {"cell": {"a": 5.264, "b": 9.326, "c": 9.377}, "sites": [["Hf", "4a", 0, 0, 0], ["Zr", "4a", 0, 0, 0.3156], ["Zr", "8c", 0, 0.1569, 0.6577], ["Si", "8b", 0.25, 0.25, 0.4083]], "relaxed_in": "r²SCAN", "starting_structure": "a calculated one from the Open Quantum Materials Database"}, "ground_state": {"method": "r²SCAN", "program": "our DFT code", "energy_above_hull_meV_per_atom": 3, "magnetic_order": "none"}, "run_times": {"this_property": ["Our DFT code, r²SCAN single point with Bader charges (6 atoms, 768 k-points): 29 s on 4 vCPUs (AMD EPYC)."]}}